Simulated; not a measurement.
{"formula": "Sc4SnSbO", "space_group": "Cmcm", "property": "optical response and colour of a metal", "method": {"name": "r²SCAN", "program": "dft", "known_error": "In our tests on 21 metals, its reflectance near 633 nm missed the measured one by 4 percentage points in the median, but by 19 to 28 in copper, TiN and AuAl₂, and in an earlier test by 38 in VN."}, "notes": ["The spectrum is that of independent particles, without local fields or spin–orbit coupling. The free electrons' damping isn't calculated, but taken as 0.1 eV. The transitions between bands are smeared by 0.1 eV, and their lifetimes, which would smooth peaks and dips, are left out.", "A reflectance is a flat surface's at normal incidence, and the colour is that of its mirror reflection in daylight. They and ε are means over polarisations. The film is free-standing and has that mean ε, and the sunlight is AM1.5G. The sphere is far smaller than the wavelength, and a value for a range is a mean over photon energy. The dip is the lowest clear local minimum from 390 to 750 nm, and its place is only rough.", "The lowest plasmon is taken as the first energy at which ε₁ rises through zero with an ε₂ under 2, or under 5 if that zero is sharp. The strongest peak of energy loss can lie far higher. Over 8 eV ε₁ often grazes zero, so the plasmon can be many eV wide, and another zero could have counted. Its energy hasn't been tested against measurement."], "values": {"unscreened_plasma_energy_of_free_electrons_eV": 2.51, "least_unscreened_plasma_energy_over_polarisations_eV": 2.11, "polarisation_of_plasmon_and_onset": "along a", "lowest_plasmon_eV": 15.53, "interband_onset_eV": null, "reflectance_percent": {"450 nm": 37, "550 nm": 42, "633 nm": 38, "650 nm": 38}, "permittivity_at_633_nm": {"ε1": 5.9, "ε2": 11}, "dip_in_reflectance": {"wavelength_nm": 650, "reflectance_percent": 38}, "interband_ε2": {"0.5 eV": 55, "0.75 eV": 26, "1 eV": 13, "1.25 eV": 13, "1.5 eV": 12, "2 eV": 11, "3 eV": 11, "5 eV": 9.8}, "colour_CIELAB": {"L*": 70, "a*": -5, "b*": 5, "C*": 7}, "sunlight_absorbed_by_an_opaque_piece_percent": 55, "daylight_through_a_10_nm_film_percent": 34, "width_of_hyperbolic_range_eV": 0.0, "absorption_of_a_small_sphere_in_water_um2_per_um3": {"400 to 700 nm": 16, "700 to 1350 nm": 8.6}, "mean_interband_ε2_from_800_to_2500_nm": 21}, "structure": {"cell": {"a": 5.993, "b": 15.697, "c": 5.991}, "sites": [["Sc", "4c", 0, 0.0786, 0.25], ["Sc", "4c", 0, 0.4215, 0.25], ["Sc", "8d", 0.25, 0.25, 0], ["Sn", "4c", 0, 0.609, 0.25], ["Sb", "4c", 0, 0.8908, 0.25], ["O", "4c", 0, 0.2508, 0.25]], "relaxed_in": "r²SCAN", "starting_structure": "a calculated one from the Alexandria database"}, "ground_state": {"method": "r²SCAN", "program": "dft", "energy_above_hull_meV_per_atom": 81, "magnetic_order": "none"}, "notes_on_the_results": {"notes": ["The free electrons' plasma energy is 2.51 eV (2.7 along a, 2.1 along b and 2.7 along c). The plasmon is given for light polarised along a, where the crystal conducts best. That polarisation's ε₁ first rises through zero at 1.26 eV, but with an ε₂ of 13 that is too damped to count as a plasmon. The lowest zero that is sharp, or has little loss, is the plasmon at 15.53 eV.", "For light polarised along a, the ε₂ of the transitions between bands is already over 1 at 0.3 eV, the lowest energy that is looked at, so no onset is given. A clear window, in which it stays under 1 just above the plasmon, is looked for only where the plasmon lies under 5 eV.", "The absorption of a small sphere of it in water has no strong, clear peak between 0.5 and 5 eV, but rises to 46 μm² per μm³ by 5 eV. The sphere's plasmon needs ε₁ near −3.5 and a small ε₂.", "From 4.92 eV to 5.46 eV, ε₁ is negative for one polarisation and positive for another, and that is the widest of several such stretches. But to count as hyperbolic it has to be larger in size than ε₂ in both, and no such range is 0.05 eV wide. Within that stretch it comes nearest at 5.16 eV, where ε is −1.4 + 8.3i along a, 2.0 + 12i along b and −1.2 + 8.7i along c."]}, "run_times": {"this_property": ["r²SCAN single point with independent-particle optics (14 atoms, 200 k-points, 100-point k-mesh for the optics, 203 bands, k·p interpolation between the k-points): 3.0 min on 4 vCPUs (Intel Xeon)."]}}